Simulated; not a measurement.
{"material": "amorphous Co₅₀Fe₃₉B₁₁", "nominal_atomic_percent": {"B": 11.0, "Co": 50.0, "Fe": 39.0}, "how_its_cells_were_made": "The learned potential PET-OMat-S 1.0 cooled 4 melts of about 100 atoms (starting temperature 2700 to 3000 K) at 74 to 81 K/ps, with its pressure corrected to DFT's, to 45% of their starting temperature, and then to 300 K in a few ps. VASP, in r²SCAN at one k-point, with collinear spin from a ferromagnetic start, then relaxed each glass's atoms and volume at 0 K. So fast a quench leaves more disorder than a real glass has, and the composition may really crystallise or unmix.", "cell": "Number 1 of 4. One cell's values scatter about the glass's.", "atoms_in_the_cell": {"B": 11, "Co": 49, "Fe": 38}, "structure": {"method": "A learned potential's quench, relaxed in r²SCAN by VASP.", "cubic_cell_side_angstrom": 10.169, "positions_angstrom": {"B": [[3.3, 3.49, 9.18], [0.23, 9.13, 2.33], [6.58, 5.96, 5.41], [3.65, 6.04, 7.78], [0.61, 7.66, 5.69], [4.61, 7.07, 0.9], [8.69, 8.5, 7.86], [1.86, 2.34, 1.92], [9.32, 1.04, 6.9], [3.5, 9.12, 8.19], [0.22, 3.98, 9.87]], "Co": [[1.92, 4.2, 0.87], [8.24, 2.7, 6.62], [6.21, 8.43, 0.45], [5.79, 9.31, 6.05], [5.31, 7.26, 4.67], [0.93, 8.58, 0.29], [0.79, 3.31, 3.42], [4.53, 7.54, 9.07], [0.51, 3.63, 6.08], [7.11, 4.32, 2.06], [10.17, 7.15, 7.57], [0.02, 2.54, 1.03], [8.63, 3.96, 4.42], [5.55, 3.44, 0.05], [8.15, 8.54, 1.99], [9.61, 9.33, 6.2], [5.33, 9.91, 8.45], [0.8, 0.93, 2.9], [6.78, 2.53, 4.24], [6.15, 6.78, 2.28], [7.21, 4.19, 8.23], [3.79, 6.84, 2.89], [1.79, 5.62, 2.78], [8.19, 6.34, 8.62], [0.09, 7.08, 2.05], [2.71, 3.21, 6.94], [1.62, 0.59, 0.78], [4.38, 2.97, 5.18], [3.52, 2.4, 0.72], [7.52, 10.14, 9.83], [4.85, 3.87, 7.83], [2.07, 0.06, 8.77], [3.91, 5.33, 9.62], [4.96, 8.91, 2.41], [2.28, 7.18, 4.6], [8.4, 5.38, 6.27], [9.95, 10.01, 8.58], [5.44, 2.54, 2.38], [7.51, 2.17, 0.77], [5.15, 0.78, 4.26], [7.59, 0.61, 5.2], [4.51, 4.95, 1.65], [0.17, 6.07, 9.99], [8.4, 4.25, 0.03], [6.77, 8.1, 8.34], [6.87, 8.79, 3.96], [2.24, 8.76, 2.45], [1.9, 8.79, 6.73], [8.92, 8.19, 9.88]], "Fe": [[1.8, 4.93, 8.68], [0.13, 5.72, 4.72], [9.61, 4.74, 2.19], [5.9, 6.16, 7.38], [5.55, 4.8, 3.79], [7.88, 6.22, 3.73], [9.34, 0.35, 0.96], [6.41, 4.03, 5.99], [9.15, 2.11, 8.9], [9.55, 7.92, 4.08], [1.23, 9.61, 4.58], [2.14, 7.49, 8.7], [6.19, 5.8, 10.02], [7.72, 7.71, 6.09], [2.48, 6.71, 0.79], [8.17, 6.4, 1.04], [5.3, 0.81, 0.52], [1.46, 2.42, 9.1], [6.6, 1.98, 8.74], [3.6, 0.4, 6.46], [3.33, 3.42, 2.92], [1.2, 1.12, 6.84], [3.45, 0.74, 2.52], [2.34, 1.83, 4.69], [4.06, 7.83, 6.71], [3.54, 9.18, 0.32], [3.93, 1.59, 8.62], [8.65, 2.26, 2.77], [7.61, 0.1, 7.48], [4.26, 5.41, 5.84], [5.76, 1.64, 6.56], [3.72, 9.09, 4.49], [8.98, 10.11, 3.55], [1.88, 6.02, 6.59], [2.4, 4.48, 4.78], [9.67, 4.53, 8.0], [6.85, 0.45, 2.32], [9.84, 1.74, 4.96]]}}, "density": {"method": "The volume that VASP's r²SCAN gave after the learned potential's quench.", "known_error": "Against 31 measured amorphous metals it was 3% high on average, and its root-mean-square error in a change was 9%.", "g_per_cm3": 8.1}}